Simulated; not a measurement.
{"formula": "Pd6SnBi2", "space_group": "I4mm", "property": "Mössbauer parameters", "of": {"nucleus": "119Sn"}, "method": {"name": "r²SCAN", "program": "dft", "known_error": "In our tests its isomer shifts missed 27 measured ones by 0.12 mm/s on average, and its splittings were typically a quarter off, and too large for tin(II)."}, "notes": ["The parameters are for atoms at rest. Velocities are for the γ ray of 23.87 keV. The splitting has the sign of eQVzz, for the excited level's tabulated quadrupole moment Q of −132 mb (Stone, IAEA, INDC(NDS)-0833, 2021).", "The isomer shift is against CaSnO₃ or SnO₂, from the density at the nucleus by a straight line that is fitted to the measured shifts of 27 sites. How well it ranks similar crystals hasn't been tested.", "Spin–orbit coupling is left out, which can move the gradients at and beside Sn and Bi. In our tests it moved some heavy elements' by next to nothing, and Bi's in Bi₂Se₃ by over half."], "values": {"sites": {"Sn": {"isomer_shift_mm_per_s": 1.61, "quadrupole_splitting_mm_per_s": 0.14, "Vzz_1e21_V_per_m2": -1.66, "asymmetry": 0, "Vzz_axis": "along c"}}}, "structure": {"cell": {"a": 4.042, "c": 21.279}, "sites": [["Pd", "2a", 0, 0, 0], ["Pd", "2a", 0, 0, 0.3064], ["Pd", "4b", 0, 0.5, 0.0921], ["Pd", "4b", 0, 0.5, 0.4072], ["Sn", "2a", 0, 0, 0.4983], ["Bi", "2a", 0, 0, 0.1784], ["Bi", "2a", 0, 0, 0.8125]], "relaxed_in": "r²SCAN", "starting_structure": "a calculated one, made by putting other elements into a structure from the Materials Project or the Crystallography Open Database and relaxing it with the learned potential PET-OMat"}, "ground_state": {"method": "r²SCAN", "program": "dft", "energy_above_hull_meV_per_atom": 23, "magnetic_order": "none"}, "notes_on_the_results": {"notes": ["By Löwdin's projections, Sn's valence shell holds 1.40 s and 2.57 p electrons, of which the p orbital along the axis of Vzz holds 0.89 electrons, and the two across it 0.84 each on average. These counts move charge from anions to cations, so they compare only between sites with like neighbours, and to about 0.03 electron. In our tests an imbalance of under 0.2 electron followed the gradient poorly. In a few test crystals an s electron was worth about +3.6 mm/s of shift, and a p electron −0.4."]}, "run_times": {"this_property": ["r²SCAN single point with electric field gradients (9 atoms, 2,304 k-points): 22 s on 16 vCPUs (AMD EPYC).", "r²SCAN single point with electric field gradients (9 atoms, 1,024 k-points): 68 s on 4 vCPUs (AMD EPYC).", "r²SCAN single point (9 atoms, 576 k-points): 48 s on 4 vCPUs (AMD EPYC).", "Together these used 14 vCPU-minutes."]}}